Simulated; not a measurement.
{"formula": "TlCdFe2Cl8", "space_group": "P1", "property": "band gap", "method": {"name": "HSE06, without phonons or spin–orbit coupling, but for the values that name the coupling", "program": "dft", "known_error": "In our tests on 44 magnetic insulators of 3d metals, HSE06 missed the measured gap, mostly an edge of absorption, by 0.7 eV on average, and was usually too wide."}, "notes": ["The least direct gap is taken within one spin.", "That is with the moments along c, and is only an estimate, since a magnet's band edges may be other states in the two methods.", "Coordinates of k are in the reciprocal axes of the conventional cell.", "The remaining notes are on the crystal's structure and ground state.", "r²SCAN+U+rVV10 can choose the wrong magnetic order, or give one to a crystal that really has none.", "With a U, an order of the d orbitals can distort a crystal far more than it really does."], "caution": "The crystal's structure or ground state is in some doubt; see the notes after the results.", "structure": {"cell": {"a": 6.178, "b": 6.194, "c": 9.169, "alpha": 82.39, "beta": 83.02, "gamma": 71.15}, "sites": [["Tl", "1a", 0, 0, 0], ["Cd", "1a", 0.0131, 0.9516, 0.4752], ["Fe", "1a", 0.3813, 0.3244, 0.2656], ["Fe", "1a", 0.6047, 0.5426, 0.7053], ["Cl", "1a", 0.2224, 0.6726, 0.7074], ["Cl", "1a", 0.2559, 0.2037, 0.4999], ["Cl", "1a", 0.2738, 0.7282, 0.2686], ["Cl", "1a", 0.3494, 0.2416, 0.0384], ["Cl", "1a", 0.7122, 0.6134, 0.9062], ["Cl", "1a", 0.7178, 0.1628, 0.6978], ["Cl", "1a", 0.7423, 0.6927, 0.495], ["Cl", "1a", 0.7845, 0.2419, 0.2764]], "relaxed_in": "r²SCAN+U+rVV10 (U = 2.5 eV on Fe)", "starting_structure": "a calculated one from the Alexandria database"}, "values": {"band_gap_eV": 1.5, "gap_type": "between opposite spins", "valence_top_at": "zone-boundary point k = (0, 0.5, 0.5)", "conduction_bottom_at": "zone-boundary point k = (0.5, 0.5, 0)", "least_direct_gap_eV": 2.59, "least_direct_gap_at": "zone-boundary point k = (0.5, 0, 0.5)", "band_gap_with_spin_orbit_eV": 1.49, "sizes_of_the_largest_moments_within_atomic_spheres_μB": {"Fe": 3.92, "Cl": 0.18}}, "ground_state": {"method": "r²SCAN+U+rVV10", "program": "dft", "energy_above_hull_meV_per_atom": 69, "band_gap_eV": 0.97, "band_gap_with_spin_orbit_eV": 0.96, "magnetic_order": "ferrimagnetic", "kind_of_order_is_decided_in_this_method": false}, "notes_on_the_results": {"notes": ["The valence top is in the majority spin, and the conduction bottom in the other.", "The gap with spin–orbit coupling is HSE06's, less the 0.01 eV that the coupling takes from the gap in r²SCAN+U+rVV10 on this structure.", "The remaining notes are on the crystal's structure and ground state.", "The crystal's relaxation began in space group C2/m with 12 atoms in the primitive cell, and didn't keep that symmetry.", "The magnetic order is undecided, since the lowest states are too close to rank with confidence.", "Against the structure on which the magnetic orders were first compared, the lowest one's relaxation strains the crystal by up to 1.2% and shifts atoms by up to 0.35 Å."]}, "run_times": {"this_property": ["HSE06 single point with band energies (12 atoms, 24 k-points, bands at 7 k-points, spin-polarised): 40 s on 16 vCPUs (AMD EPYC)."]}}